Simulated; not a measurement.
{"formula": "BaSr4Mg5", "space_group": "P4/mmm", "property": "Bader charges", "method": {"name": "r²SCAN, with Bader's analysis of the density", "program": "our DFT code", "known_error": "In our tests on over 100 crystals, our DFT code's and VASP's mean charges of an element differed by 0.01 e in the median, and by about 0.3 e at most, in perchlorates, where our DFT code's match a calculation with all the electrons."}, "notes": ["Sites are numbered by element in the order of the structure's list, and are given only where an element's atoms differ by 0.05 e or more.", "A Bader charge is not an oxidation state: in a salt it's usually smaller, and in an alloy it also counts how the atoms share the space.", "Our own script averages the atoms' charges, and gives any maximum of the density on a bond between two like atoms of a non-metal or metalloid to those atoms.", "Electrons between the atoms, as in an electride, count as an atom's unless the density has a maximum there."], "structure": {"cell": {"a": 4.23, "c": 21.186}, "sites": [["Ba", "1a", 0, 0, 0], ["Sr", "2g", 0, 0, 0.206], ["Sr", "2g", 0, 0, 0.4019], ["Mg", "1d", 0.5, 0.5, 0.5], ["Mg", "2h", 0.5, 0.5, 0.1099], ["Mg", "2h", 0.5, 0.5, 0.3039]], "relaxed_in": "r²SCAN", "starting_structure": "a calculated one from the Alexandria database"}, "values": {"mean_charges_e": {"Ba": 0.9, "Sr": 1.13, "Mg": -1.09}, "charges_of_unlike_sites_e": {"Mg1": -1.13, "Mg2": -1.01, "Mg3": -1.14}, "mean_basin_volumes_Å3": {"Ba": 36.1, "Sr": 25.9, "Mg": 47.9}}, "ground_state": {"method": "r²SCAN", "program": "our DFT code", "energy_above_hull_meV_per_atom": 40, "magnetic_order": "none"}, "run_times": {"this_property": ["Our DFT code, r²SCAN single point with Bader charges (10 atoms, 288 k-points): 30 s on 4 vCPUs (AMD EPYC)."]}}